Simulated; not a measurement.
{"subject": "Diffusion of one Ru adatom on two layers of pseudomorphic Ni on Co(0001)", "series": ["Adatoms on two layers of pseudomorphic Ni on Co(0001), in which the adatom changes", "Ru adatoms on Co(0001), with a pseudomorphic cap beneath them, in which the cap changes"], "substrate": "The cell has Co₄₈Ni₃₂ and one adatom, in 10.06 × 10.06 Å at 60°, and is 24.0 Å high. It was cut from the hcp crystal (a = 2.516 Å in RPBE, and r²SCAN+rVV10's c/a of 1.626), with close-packed rows along x, and its lowest 32 atoms are held. The added element's arrangement is a chosen model, begun on the sites that continue the metal's own stacking, and wasn't compared with others, such as mixed, clustered or misfitted ones. In RPBE the slab's moments of over 0.3 μB are all parallel. The clean slab was relaxed in each semilocal method, also from one random shake, which found nothing lower by over 0.02 eV. No other reconstruction was tried, whatever the real face does.", "method": {"RPBE": "Plane-wave PAW in the DFT code, with a cutoff of 420 eV (the middle of a smooth one), 3 × 3 k-points centred on Γ, Gaussian smearing of 0.15 eV extrapolated to zero, and a dipole correction. Spin is collinear, with a free moment. Each site and saddle is converged to 0.03 eV/Å on DFT's own forces, and each saddle's DFT curvature along its path is negative or nearly zero, unless a doubt says otherwise. Forces had an SCF tolerance of 1e-6 eV an atom, which is looser than the default. Each energy had the default, and the program's search for lower electronic states. In a magnetic slab that search keeps the order of the slab's moments.", "r²SCAN+rVV10": "Converged in the same way at its own lattice constant (-2.1%), with a cutoff of 510 eV. Its points began at RPBE's, and it had no search of its own for other sites or paths.", "search": "The learned potential PET-OMat-S v1.0.0, corrected to this case's 12 RPBE points, proposed the structures. From 6 unlike places it found 2 sites and traced 2 paths between sites, and 4 exchanges with one surface atom, of which DFT followed the lowest if it came within about 0.6 eV of the hops. Every energy here is DFT's, but which sites a saddle joins, and the stability of each point in other directions, rest on that corrected potential. An exchange that DFT didn't follow can still end far below the adatom's lowest site.", "left_out": "The energies have no zero-point or thermal part, and no spin–orbit coupling. The cell is neutral, and the surface has no defects but those named."}, "known_errors": ["No measurement on a strained, capped, alloyed or partly covered metal was compared. Against 87 measured barriers on flat faces, mostly of metals, r²SCAN+rVV10's median error is 26% (0.08 eV), more often too high than too low, which misses our mark of 20%. Between cases that share an adatom or a substrate and differ by over 0.1 eV, it has the right order in 169 of 186 pairs, with a mean error of 47% of the mean difference. The measurements have errors too, and those of different laboratories sometimes differ severalfold. On the 67 that all three have, the median errors are 25% in r²SCAN+rVV10, 26% in PBEsol and 19% in RPBE.", "Against 26 measured adsorption energies of metal atoms, nearly all on metals, r²SCAN+rVV10's median error is 26% (0.53 eV; always guessing the measured median gives 15%), and it binds too strongly in 21. That misses our mark of 10%.", "A harder search from other starts, begun on another potential, was made for 24 random cases of this sort. It changed none of 31 barriers by over 0.03 eV, and 2 more had a value in only one of the searches. Rearranged structures are only met by chance, and it met one over 0.1 eV below the usual search's lowest in 1 of those cases. In one its lowest site was 1.6 eV (20%) higher.", "In 15 random cases on flat metals, two more layers with a finer k-mesh and more vacuum changed barriers by a mean of 0.01 eV (2% of their mean size) and at most 0.03 eV, and adsorption energies by a mean of 0.04 eV (1% or less of their mean size) and at most 0.14 eV. In 1 case the larger cell gave no barrier. In one more the two cells' lowest sites were unlike structures, 2.8 eV apart.", "In 11 random cases on flat metals, a wider cell changed barriers by a mean of 0.01 eV (3% of their mean size) and at most 0.07 eV, and adsorption energies by a mean of 0.04 eV (1% of their mean size) and at most 0.11 eV. In one more the two cells' lowest sites were unlike structures, 1.1 eV apart."], "meanings": "An adsorption energy is from the clean slab and the free atom, and is negative where the atom binds. A barrier for hopping is the highest saddle on the lowest route that was found from the adatom's lowest site to a copy of it, less that site's energy. A structure counts as rearranged, and not as a site, if an atom of the slab has left its place, or if the adatom lies over 2 Å below where it would touch the slab from above (by covalent radii).", "energies_eV": {"barrier for hopping, in the easiest direction": {"RPBE": 0.083, "r²SCAN+rVV10": 0.082}, "adsorption energy": {"RPBE": -4.084, "r²SCAN+rVV10": -4.708}}, "rates_per_second": {"about": "At 25, 100, 250 and 400 °C, for crossing one copy of that saddle from the site that its barrier counts from, by transition-state theory with no tunnelling or recrossing. Every method takes RPBE's prefactors, which treat the adatom alone, on a held slab, as a quantum harmonic oscillator. The prefactors haven't been checked against measurements, and an error of 0.1 eV in a barrier changes a rate 49-fold at 25 °C and 5.6-fold at 400 °C.", "hopping, in the easiest direction": {"prefactor": "2.2e12, 2.2e12, 2.2e12, 2.2e12 (from vibrations of 2.8, 2.8 and 5.6 THz at the site, and 3.5 and 5.6 THz across the saddle)", "RPBE": "8.6e10, 1.7e11, 3.5e11, 5.2e11", "r²SCAN+rVV10": "9.0e10, 1.7e11, 3.5e11, 5.3e11"}}, "routes_in_RPBE": {"barrier for hopping, in the easiest direction": "Routes of this height span the whole plane. On the corrected potential one of them has 2 moves, of 1.5 and 1.5 Å, and advances by (-1.3, -2.2) Å."}, "sites_and_saddles_in_RPBE": {"lowest site": {"place": "an hcp hollow (above an atom of the second layer)", "nearest_neighbours_A": "1 Ni at 2.34, 2 Ni at 2.35", "height_over_the_clean_slab's_outermost_atom_A": 1.8, "most_displaced_atom_of_the_slab": "Ni, by 0.09 Å", "adatom's_Bader_charge_e": 0.06, "adatom's_Hirshfeld_moment_muB_along_the_top_layer's": 2.45, "change_in_the_work_function_eV": -0.51, "atoms_around_the_adatom_A": "Ru 0.00 0.00 0.00; Ni -1.33 0.77 -1.77; Ni 0.00 -1.54 -1.77; Ni 1.33 0.77 -1.77; Ni -2.51 -1.45 -1.76; Ni 0.00 2.90 -1.76; Ni 2.52 -1.45 -1.76; Ni 0.00 0.00 -3.83"}, "saddle of the hop": {"energy_over_the_lowest_site_eV": 0.083, "place": "0.2 Å from a bridge", "nearest_neighbours_A": "2 Ni at 2.30, 1 Ni at 2.56", "height_over_the_clean_slab's_outermost_atom_A": 1.79, "most_displaced_atom_of_the_slab": "Ni, by 0.14 Å", "adatom's_Bader_charge_e": 0.05, "adatom's_Hirshfeld_moment_muB_along_the_top_layer's": 2.44, "change_in_the_work_function_eV": -0.5, "adatom's_rough_share_of_the_motion_along_the_path": 0.88, "atoms_around_the_adatom_A": "Ru 0.00 0.00 0.00; Ni -1.39 -0.18 -1.83; Ni 1.39 -0.18 -1.82; Ni 0.00 1.95 -1.65; Ni 0.00 -2.28 -1.67; Ni -2.54 2.02 -1.76; Ni 2.54 2.02 -1.76; Ni -2.54 -2.37 -1.78; Ni 2.54 -2.37 -1.78; Ni 0.00 -0.91 -3.83"}, "other site 1": {"energy_over_the_lowest_site_eV": 0.047, "place": "an fcc hollow (above no atom of the second layer)", "nearest_neighbours_A": "3 Ni at 2.35", "height_over_the_clean_slab's_outermost_atom_A": 1.83, "most_displaced_atom_of_the_slab": "Ni, by 0.08 Å", "adatom's_Bader_charge_e": 0.06, "adatom's_Hirshfeld_moment_muB_along_the_top_layer's": 2.45, "change_in_the_work_function_eV": -0.52, "atoms_around_the_adatom_A": "Ru 0.00 0.00 0.00; Ni -1.32 -0.76 -1.79; Ni 0.00 1.52 -1.79; Ni 1.32 -0.76 -1.79; Ni -2.52 1.45 -1.78; Ni 0.00 -2.91 -1.78; Ni 2.52 1.46 -1.79; Ni -1.26 0.73 -3.86; Ni 0.00 -1.45 -3.86; Ni 1.26 0.73 -3.86"}}, "clean_surface": {"work_function_eV": {"RPBE": 4.87, "r²SCAN+rVV10": 4.99}, "top_layer's_d_band_centre_from_the_Fermi_level_eV": {"RPBE": {"Ni": -1.35}}, "largest_Hirshfeld_moment_of_an_atom_muB": {"RPBE": 1.79, "r²SCAN+rVV10": 1.83}}, "free_atom": {"moment_muB": {"RPBE": 4.0, "r²SCAN+rVV10": 4.0}}, "run_times": ["r²SCAN+rVV10 relaxation of a bulk metal in the DFT code (2 atoms): 14 s on 8 vCPUs (AMD EPYC).", "r²SCAN+rVV10 relaxation of a clean slab (80 atoms): 451 s on 16 vCPUs (AMD EPYC).", "RPBE relaxation of a bulk metal in the DFT code (2 atoms): 13 s on 8 vCPUs (AMD EPYC).", "RPBE relaxation of a clean slab, 2 runs (80 atoms): 39 to 226 s each on 16 vCPUs (AMD EPYC).", "search for sites and paths on the learned potential PET-OMat-S v1.0.0 (81 atoms): 125 s on 8 vCPUs (Intel Xeon).", "RPBE single points that steer the search in the DFT code, 3 runs (81 atoms): 154 to 257 s each on 16 vCPUs (Intel Xeon).", "search for sites and paths on the learned potential PET-OMat-S v1.0.0, corrected to the DFT points so far, 2 runs (81 atoms): 115 to 167 s each on 8 vCPUs (AMD EPYC).", "RPBE points that settle a minimum, and its search for lower states, in the DFT code, 2 runs (81 atoms): 202 to 359 s each on 16 vCPUs (AMD EPYC 9R45, Intel Xeon 6975P-C).", "RPBE points that settle a saddle, and its search for lower states, in the DFT code (81 atoms): 613 s on 16 vCPUs (Intel Xeon).", "RPBE single point of a clean slab, with the search for lower states, in the DFT code (80 atoms): 274 s on 16 vCPUs (AMD EPYC).", "RPBE states of a free atom in the DFT code (1 atoms): 16 s on 8 vCPUs (AMD EPYC).", "RPBE single points for the adatom's vibrations in the DFT code, 2 runs (81 atoms): 295 to 544 s each on 16 vCPUs (AMD EPYC, Intel Xeon).", "r²SCAN+rVV10 single point of a clean slab, with the search for lower states, in the DFT code (80 atoms): 1,015 s on 16 vCPUs (Intel Xeon).", "r²SCAN+rVV10 states of a free atom in the DFT code (1 atoms): 43 s on 8 vCPUs (AMD EPYC).", "r²SCAN+rVV10 points that settle a minimum, and its search for lower states, in the DFT code, 2 runs (81 atoms): 1,281 to 1,578 s each on 16 vCPUs (AMD EPYC 9755, Intel Xeon).", "r²SCAN+rVV10 points that settle a saddle, and its search for lower states, in the DFT code (81 atoms): 2,323 s on 16 vCPUs (Intel Xeon)."]}